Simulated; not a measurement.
{"formula": "BaCuPaS4", "space_group": "P2_1/m", "property": "orbital make-up of the electronic states", "method": {"name": "r²SCAN, with Löwdin's projections of the states", "program": "our DFT code", "known_error": "In our tests on 61 crystals, our DFT code and VASP agreed within 0.05 eV on a centre and 1 point on a share nine times in ten, but another choice of orbitals often changes a share by 10 to 60% of itself, and typically moves a centre by 0.1 eV, or by 0.3 for an early metal's d and 0.7 for a metal's p."}, "notes": ["Our DFT code projects the states on free atoms' orbitals, made orthogonal by Löwdin's method, and our own script averages over energy, so counts and shares are approximate.", "A shell's centre is the mean energy of the middle 80% of its filled states, over all its element's atoms, and its marks are the means around their 10% and 90% points. Its count includes its share of the bonds, so a formally empty shell has one too.", "Energies are from the valence-band top, and states are counted down to −12 eV, or −17 for Ba 5p, Pa 6d and S 3p. A shell may have gaps between its marks, so its centre is a mean and needn't be a level. Weight in a distant band can pull a mark far out, and the centre too.", "In reality the 5f states of Pa are much changed by spin–orbit coupling and by correlation, which are left out, so their figures are only a rough guide.", "The shares of the highest filled and the lowest empty state are means over any states that are degenerate with them. Those within 0.3 eV can differ, since a flatter band nearby can outweigh that state.", "The rest of the states lies in shells that aren't named, such as most elements' outer s, or in no orbital, as between the atoms. Most metals' empty p shells aren't projected on, so their neighbours' counts and shares take in part of that weight.", "The empty d shell of Ba is projected on for the shares, and not for the counts.", "The d shells of Ba and Pa are wide enough to take in part of the neighbours' states, so their weight in the filled states can be too high.", "These states are calculated without spin–orbit coupling, which would split Ba 5p.", "The remaining notes are on the crystal's structure and ground state.", "Few compounds of Pa have been made, so a missing competing phase is likelier than usual.", "r²SCAN puts Cu's and Ag's filled d levels too high, so such a compound's gap is typically 0.6 to 1.1 eV too narrow, and can close.", "With spin–orbit coupling a gap in r²SCAN is usually too narrow, so it needn't be nearer the real one than the gap without."], "values": {"filled_shells": {"Ba 5p": {"electrons_per_atom": 6.0, "centre_eV": -13.24, "lower_mark_eV": -13.8, "upper_mark_eV": -12.1}, "Cu 3d": {"electrons_per_atom": 9.6, "centre_eV": -2.48, "lower_mark_eV": -4.0, "upper_mark_eV": -0.9}, "Pa 6d": {"electrons_per_atom": 2.7, "centre_eV": null, "lower_mark_eV": null, "upper_mark_eV": -1.8}, "Pa 5f": {"electrons_per_atom": 1.7, "centre_eV": -1.85, "lower_mark_eV": -3.9, "upper_mark_eV": -0.5}, "S 3p": {"electrons_per_atom": 4.7, "centre_eV": -3.03, "lower_mark_eV": -4.8, "upper_mark_eV": -1.0}}, "shares_within_0.3_eV_of_the_valence_band_top_percent": {"S 3p": 54, "Cu 3d": 26, "Pa 5f": 15, "Pa 6d": 2, "Ba 5d": 1, "the rest": 2}, "shares_within_0.3_eV_of_the_conduction_band_bottom_percent": {"Pa 5f": 91, "S 3p": 3, "Pa 6d": 2, "Ba 5d": 1, "Cu 3d": 1, "the rest": 2}, "shares_of_the_highest_filled_state_percent": {"S 3p": 59, "Cu 3d": 26, "Pa 5f": 12, "Pa 6d": 1, "Ba 5d": 1, "the rest": 2}, "shares_of_the_lowest_empty_state_percent": {"Pa 5f": 93, "Ba 5d": 2, "Pa 6d": 2, "S 3p": 1, "the rest": 2}}, "structure": {"cell": {"a": 6.252, "b": 6.472, "c": 8.526, "beta": 109.34}, "sites": [["Ba", "2e", 0.2457, 0.25, 0.0565], ["Cu", "2e", 0.7782, 0.25, 0.6736], ["Pa", "2e", 0.2347, 0.25, 0.5582], ["S", "2e", 0.5411, 0.25, 0.4122], ["S", "2e", 0.5802, 0.25, 0.8516], ["S", "4f", 0.0296, 0.5142, 0.709]], "relaxed_in": "r²SCAN", "starting_structure": "a calculated one from the Alexandria database"}, "ground_state": {"method": "r²SCAN", "program": "our DFT code", "energy_above_hull_meV_per_atom": 0, "magnetic_order": "none"}, "notes_on_the_results": {"notes": ["Part of Pa 6d lies far down, among the s bands, which pull its lower mark down to −12.9 eV, and can pull its centre too, which comes out at −5.22 eV, so neither is given as a value.", "The highest energy at which Ba 5p holds most of the states is −13.12 eV, with no empty range between that and the next filled states."]}, "run_times": {"this_property": ["Our DFT code, r²SCAN single point with density of states, 2 runs (14 atoms, 100 k-points, 630-point k-mesh for the density of states): 44 to 48 s each on 16 vCPUs (Intel Xeon).", "Of these, the runs added for the analysis of the shells (methods run: r²SCAN) used 13 vCPU-minutes.", "Of these, the runs added for the analysis of the band edges (methods run: r²SCAN) used 12 vCPU-minutes.", "A calculation may also rest on runs that weren't added for it."]}}